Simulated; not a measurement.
{"formula": "Ca2CeThAs4", "space_group": "P2/m", "property": "orbital make-up of the electronic states", "method": {"name": "r²SCAN+rVV10, with Löwdin's projections of the states", "program": "our DFT code", "known_error": "In our tests on 61 crystals, our DFT code and VASP agreed within 0.05 eV on a centre and 1 point on a share nine times in ten, but another choice of orbitals often changes a share by 10 to 60% of itself, and typically moves a centre by 0.1 eV, or by 0.3 for an early metal's d and 0.7 for a metal's p."}, "notes": ["Our DFT code projects the states on free atoms' orbitals, made orthogonal by Löwdin's method, and our own script averages over energy, so counts and shares are approximate.", "A shell's centre is the mean energy of the middle 80% of its filled states, over all its element's atoms, and its marks are the means around their 10% and 90% points. Its count includes its share of the bonds, so a formally empty shell has one too.", "Energies are from the valence-band top, and states are counted down to −12 eV, or −17 for Ce 5d, Th 6d, As 4s and As 4p. A shell may have gaps between its marks, so its centre is a mean and needn't be a level. Weight in a distant band can pull a mark far out, and the centre too.", "The shares of the highest filled and the lowest empty state are means over any states that are degenerate with them. Those within 0.3 eV can differ, since a flatter band nearby can outweigh that state.", "In reality the 5f states of Th are much changed by spin–orbit coupling and by correlation, which are left out, so their figures are only a rough guide.", "The rest of the states lies in shells that aren't named, such as most elements' outer s, or in no orbital, as between the atoms. Most metals' empty p shells aren't projected on, so their neighbours' counts and shares take in part of that weight.", "The empty d shell of Ca is projected on for the shares, and not for the counts.", "The d shells of Ca, Ce and Th are wide enough to take in part of the neighbours' states, so their weight in the filled states can be too high.", "The f shell of Th is empty in the free atom, so its count is mixed in from other states, and its weight in the filled states depends much on the projection.", "These states are calculated without spin–orbit coupling, which would split Ce 4f, Th 5f and Th 6d.", "The remaining notes are on the crystal's structure and ground state.", "r²SCAN leaves the 4f electron of trivalent Ce at the Fermi level, which can make an insulator a metal. A partly filled 4f shell has several states in r²SCAN, and a calculation can end in one that is up to 0.1 eV per atom above the lowest."], "caution": "The crystal's structure or ground state is in some doubt; see the notes after the results.", "values": {"filled_shells": {"Ce 5d": {"electrons_per_atom": 2.2, "centre_eV": null, "lower_mark_eV": null, "upper_mark_eV": -0.8}, "Ce 4f": {"electrons_per_atom": 1.0, "centre_eV": -0.56, "lower_mark_eV": -1.5, "upper_mark_eV": -0.2}, "Th 6d": {"electrons_per_atom": 2.5, "centre_eV": null, "lower_mark_eV": null, "upper_mark_eV": -0.9}, "Th 5f": {"electrons_per_atom": 0.5, "centre_eV": -0.86, "lower_mark_eV": -4.0, "upper_mark_eV": -0.3}, "As 4s": {"electrons_per_atom": 1.6, "centre_eV": -9.41, "lower_mark_eV": -9.8, "upper_mark_eV": -8.6}, "As 4p": {"electrons_per_atom": 4.1, "centre_eV": -1.36, "lower_mark_eV": -2.6, "upper_mark_eV": -0.4}}, "shares_within_0.3_eV_of_the_valence_band_top_percent": {"As 4p": 60, "Ce 4f": 20, "Th 5f": 8, "Ca 3d": 7, "Ce 5d": 2, "Th 6d": 2, "the rest": 2}, "shares_within_0.3_eV_of_the_conduction_band_bottom_percent": {"Ce 4f": 93, "Th 6d": 2, "Ca 3d": 2, "As 4p": 1, "Ce 5d": 1}, "shares_of_the_highest_filled_state_percent": {"As 4p": 54, "Ce 4f": 35, "Th 5f": 10, "the rest": 1}, "shares_of_the_lowest_empty_state_percent": {"Ce 4f": 90, "Th 6d": 6, "Ca 3d": 3, "As 4p": 1, "the rest": 1}}, "structure": {"cell": {"a": 7.257, "b": 4.256, "c": 7.369, "beta": 109.79}, "sites": [["Ca", "1a", 0, 0, 0], ["Ca", "1f", 0, 0.5, 0.5], ["Ce", "1e", 0.5, 0.5, 0], ["Th", "1g", 0.5, 0, 0.5], ["As", "2m", 0.2632, 0, 0.7581], ["As", "2n", 0.2599, 0.5, 0.2498]], "relaxed_in": "r²SCAN+rVV10", "starting_structure": "a calculated one from the Alexandria database"}, "ground_state": {"method": "r²SCAN+rVV10", "program": "our DFT code", "energy_above_hull_meV_per_atom": 1, "magnetic_order": "none"}, "notes_on_the_results": {"notes": ["Part of Ce 5d lies far down, among the s bands, which pull its lower mark down to −8.8 eV, and can pull its centre too, which comes out at −2.30 eV, so neither is given as a value.", "Part of Th 6d lies far down, among the s bands, which pull its lower mark down to −9.1 eV, and can pull its centre too, which comes out at −2.47 eV, so neither is given as a value.", "The remaining notes are on the crystal's structure and ground state.", "At its size, the gap in r²SCAN+rVV10 is typically 20 to 40% too narrow, by our tests, and can be under half the real one.", "Its Ce comes out tetravalent, with no moment, which is doubtful in a compound without N, O, F or Cl: in our tests Ce was trivalent in all 30 such compounds that had a gap and a measured structure, though most of their formulas ask for that. So the real crystal, if it exists, may have moments on Ce, and then a narrower gap or none, whatever the method's usual error."]}, "run_times": {"this_property": ["Our DFT code, r²SCAN+rVV10 single point with density of states, 2 runs (8 atoms, 175 k-points, 832-point k-mesh for the density of states): 33 to 37 s each on 16 vCPUs (Intel Xeon).", "Of these, the runs added for the analysis of the shells (methods run: r²SCAN+rVV10) used 9.9 vCPU-minutes.", "Of these, the runs added for the analysis of the band edges (methods run: r²SCAN+rVV10) used 8.8 vCPU-minutes.", "A calculation may also rest on runs that weren't added for it."]}}